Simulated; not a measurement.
{"material": "amorphous SiO₂/largely crystalline HfO₂ with an oxide layer of 50% Ba and 50% La", "family": "dipole layers between amorphous silica and largely crystalline hafnia", "design": {"dopant": "Ba", "codopant": "La", "share": 50}, "added_cations_1e14_per_cm2": {"Ba": 3.63, "La": 3.63}, "method": "Learned potentials made this structure. NEP89 quenched the two films, and PET-MAD relaxed them, and then, with every mass set to 25 u, melted the middle of the stack at 5000 K, held it at 3200 K for 4.5 ps, cooled it to 1400 K in 9 ps and then to 100 K, and relaxed it. r²SCAN at 500 eV (PAW, Γ point, dipole correction) then relaxed it for up to 12 steps, towards 0.12 eV/Å. Atoms tagged 0 stayed where the potentials put them, and those tagged 2 moved as one body. The undoped stacks' and crystalline oxides' values were calculated beforehand in the DFT code, with the same PAW files. A threshold shift is the vacuum step of a blank, which is the same stack with a layer of HfO₂, less this stack's.", "check_against_measurements": "This method missed its check: for six elements, differences between mean shifts were 0.32 V off, where 0.25 was allowed and predicting no change gives 0.44. That supports a large change's direction, and not its size. The other quantities are unchecked. No measured shift was compared for Ba.", "limits": "There is no silicon channel, gate metal or fixed charge, and the layer was put at the interface by hand. The potentials have no explicit long-range electrostatics. PET-MAD's energies favour large dipoles more than r²SCAN's do, so it probably exaggerates differences between layers. The slab's free faces can set its gap. The melt's height is fixed by an assumed volume for each oxide, which the added thickness mostly repeats.", "note": "This is one small glass. Its step scatters from glass to glass by 0.6 to 1.2 V, depending on the layer, so only the mean of many is a prediction. A state's shares are as the DFT code divides it among the atoms, and another division would give other shares.", "zero_of_the_shifts": "The blank only adds HfO₂ to HfO₂, which should shift nothing, yet its vacuum step lies 0.26 ± 0.05 V from that of the stack with no layer, for an unknown cause. So the zero of these shifts is unsure by about that much, and those from the blank were mostly more negative than the measured ones.", "threshold_shift_of_all_cells_V": {"mean": -1.017, "standard_error": 0.071, "cells": 128, "mean_from_the_stack_with_no_layer": -0.752}, "r2SCAN": {"vacuum_step_hafnia_less_silica_eV": -1.03, "slab_gap_eV": 4.259, "highest_filled_state_shares": {"O": 0.87, "Si": 0.0, "Hf": 0.02, "Ba": 0.02, "La": 0.08}, "lowest_empty_state_shares": {"O": 0.41, "Si": 0.0, "Hf": 0.57, "Ba": 0.0, "La": 0.01}, "threshold_shift_V": -0.353, "largest_force_left_eV_per_angstrom": 0.118, "dopants": {"Ba": {"effective_coordination_number": 5.61, "oxygen_bond_angstrom": 2.688, "share_of_its_oxygens_on_Si": 0.48, "share_of_its_oxygens_on_Hf": 0.48}, "La": {"effective_coordination_number": 5.16, "oxygen_bond_angstrom": 2.415, "share_of_its_oxygens_on_Si": 0.35, "share_of_its_oxygens_on_Hf": 0.59}}, "Si_O_Si_bridges": 44, "oxygens_on_one_Si": 8, "O_O_bonds": 0}, "structure_from_the_learned_potentials": {"cell_angstrom": [10.5, 10.5, 29.0], "elements": "O O O O O O O O Si O Si O O O Si O Si O O Si O Si O O Si Si Si O O O Si O O O Si O Si O O O Si O O O O O O O O Si Si Si Si O Si O O O O Si O O Si O Si O Si O O O Si Si Hf O O Hf Hf O O O O Hf O O O O O Hf O Hf O O O O Hf O O Hf O Hf O Hf O O O O O O Hf O O O O Hf Hf Hf O Hf O O Hf O O O Hf O Hf O O O Hf Hf O O Hf O Hf O O O Hf O Hf O Ba La O O O Ba La O O Ba La O O O La O Ba O", "tags": "001010101101101100101000000111100101010101101000101000101111001110101011212122221212212111121121211212122211222212112122112122122122112111121211111111111111111111", "positions_angstrom": [[5.346, 7.885, 5.323], [6.791, 5.822, 5.724], [6.295, 0.604, 10.017], [0.037, 2.566, 6.539], [6.939, 6.453, 11.722], [3.437, 4.273, 7.958], [8.685, 4.555, 12.461], [1.665, 0.792, 5.57], [2.74, 9.224, 10.344], [8.457, 1.883, 12.615], [1.586, 2.216, 6.333], [7.402, 4.67, 9.895], [8.834, 9.693, 9.561], [2.336, 8.826, 7.069], [7.798, 0.478, 9.353], [1.75, 3.446, 9.744], [7.77, 0.373, 6.171], [4.191, 5.452, 5.699], [6.466, 3.836, 12.279], [1.474, 7.513, 7.545], [4.876, 1.491, 12.099], [8.383, 5.905, 5.993], [7.542, 0.557, 7.767], [5.347, 9.317, 7.519], [9.937, 8.491, 5.783], [5.214, 8.133, 8.634], [2.143, 9.734, 5.708], [1.011, 5.425, 11.304], [5.06, 8.176, 11.981], [3.751, 8.224, 9.42], [9.54, 1.547, 11.444], [5.153, 6.782, 7.718], [8.458, 3.424, 7.858], [2.568, 3.64, 12.281], [2.932, 2.97, 8.773], [3.616, 0.084, 10.324], [5.375, 6.476, 6.121], [7.526, 8.92, 12.305], [8.534, 5.994, 7.618], [1.207, 9.563, 9.7], [9.028, 3.075, 6.36], [7.561, 3.236, 14.704], [9.838, 5.24, 9.556], [8.937, 9.77, 5.872], [10.1, 7.74, 10.747], [9.098, 7.178, 5.246], [3.725, 9.862, 5.267], [1.899, 6.135, 6.766], [8.719, 1.658, 10.042], [8.52, 4.809, 8.728], [6.511, 8.006, 11.412], [2.922, 4.879, 6.527], [5.168, 9.394, 5.89], [10.449, 7.977, 7.237], [7.79, 8.834, 13.982], [0.84, 8.941, 5.004], [6.414, 8.131, 9.75], [0.158, 2.704, 11.592], [10.154, 0.024, 11.599], [1.346, 3.762, 11.278], [6.382, 10.398, 5.458], [2.355, 1.893, 7.719], [10.22, 9.362, 10.392], [4.241, 2.424, 9.598], [7.838, 3.275, 13.141], [8.192, 1.866, 5.663], [4.807, 1.175, 10.523], [2.261, 3.598, 5.735], [1.419, 6.918, 9.088], [8.988, 4.465, 5.508], [0.308, 6.384, 10.157], [7.407, 4.965, 11.483], [3.935, 2.432, 23.571], [9.237, 0.682, 20.065], [2.646, 4.186, 23.941], [5.496, 0.803, 18.653], [1.27, 4.184, 22.471], [0.147, 9.435, 22.175], [7.927, 5.928, 21.981], [7.922, 9.429, 21.98], [1.849, 1.79, 18.087], [3.932, 9.432, 23.572], [8.418, 10.279, 14.46], [5.4, 5.933, 22.174], [5.086, 7.682, 23.992], [4.27, 2.479, 18.288], [2.674, 9.433, 21.989], [5.457, 4.14, 18.673], [4.041, 4.219, 20.146], [0.132, 4.324, 18.668], [6.689, 4.198, 20.333], [7.892, 7.681, 23.933], [6.733, 0.75, 20.349], [9.554, 6.175, 18.6], [1.269, 7.685, 22.473], [7.112, 7.692, 20.224], [2.641, 0.683, 23.943], [2.953, 9.473, 19.805], [1.547, 7.674, 20.306], [3.937, 5.932, 23.569], [9.183, 4.231, 20.141], [6.521, 4.184, 22.466], [4.18, 5.512, 17.903], [10.332, 7.685, 23.996], [5.088, 4.183, 23.994], [2.644, 7.686, 23.945], [0.296, 4.386, 16.671], [1.657, 5.885, 18.419], [9.18, 9.432, 23.564], [2.677, 5.936, 21.988], [0.15, 2.435, 22.175], [5.396, 9.435, 22.176], [1.464, 3.957, 20.201], [9.182, 2.434, 23.565], [3.244, 1.125, 16.623], [0.183, 0.563, 18.593], [5.083, 0.684, 23.996], [2.854, 2.365, 19.877], [7.89, 0.685, 23.929], [10.33, 0.684, 23.993], [0.524, 7.676, 18.38], [9.719, 2.477, 18.422], [7.893, 4.186, 23.942], [6.97, 9.949, 18.118], [6.513, 0.684, 22.464], [7.924, 2.442, 21.981], [7.963, 9.549, 19.853], [0.153, 5.936, 22.18], [10.335, 4.182, 23.995], [1.505, 0.689, 20.352], [1.267, 0.684, 22.471], [9.182, 5.932, 23.567], [9.578, 8.956, 18.914], [1.559, 9.464, 18.31], [6.516, 7.684, 22.463], [4.057, 7.746, 19.664], [3.064, 6.032, 19.841], [4.088, 0.708, 20.2], [4.045, 10.017, 18.017], [2.675, 2.43, 21.989], [7.934, 5.85, 19.8], [5.398, 2.435, 22.176], [8.223, 2.445, 19.874], [2.444, 10.421, 15.316], [8.854, 5.742, 15.773], [7.747, 1.152, 16.145], [6.896, 5.552, 18.102], [5.315, 1.006, 16.305], [3.145, 2.831, 15.592], [5.493, 7.853, 17.278], [4.346, 3.251, 13.687], [6.871, 2.467, 18.302], [0.54, 7.555, 16.399], [4.401, 9.864, 13.598], [2.491, 5.015, 16.201], [2.433, 8.627, 11.794], [3.768, 5.342, 14.346], [9.916, 0.251, 16.747], [0.24, 9.418, 15.077], [9.002, 7.808, 14.318], [3.475, 6.303, 11.931], [6.429, 8.552, 14.811]]}, "structure_after_r2SCAN": {"cell_angstrom": [10.5, 10.5, 29.0], "elements": "O O O O O O O O Si O Si O O O Si O Si O O Si O Si O O Si Si Si O O O Si O O O Si O Si O O O Si O O O O O O O O Si Si Si Si O Si O O O O Si O O Si O Si O Si O O O Si Si Hf O O Hf Hf O O O O Hf O O O O O Hf O Hf O O O O Hf O O Hf O Hf O Hf O O O O O O Hf O O O O Hf Hf Hf O Hf O O Hf O O O Hf O Hf O O O Hf Hf O O Hf O Hf O O O Hf O Hf O Ba La O O O Ba La O O Ba La O O O La O Ba O", "tags": "001010101101101100101000000111100101010101101000101000101111001110101011212122221212212111121121211212122211222212112122112122122122112111121211111111111111111111", "positions_angstrom": [[5.346, 7.885, 5.323], [6.791, 5.822, 5.724], [6.277, 0.579, 10.0], [0.037, 2.566, 6.539], [6.583, 6.385, 11.663], [3.437, 4.273, 7.958], [8.528, 4.636, 12.371], [1.665, 0.792, 5.57], [2.726, 9.209, 10.339], [8.508, 1.927, 12.64], [1.586, 2.216, 6.333], [7.314, 4.747, 9.788], [8.85, 9.714, 9.545], [2.336, 8.826, 7.069], [7.786, 0.477, 9.356], [1.742, 3.466, 9.722], [7.77, 0.373, 6.171], [4.191, 5.452, 5.699], [6.394, 3.724, 12.044], [1.474, 7.513, 7.545], [4.885, 1.468, 12.095], [8.383, 5.905, 5.993], [7.542, 0.557, 7.767], [5.347, 9.317, 7.519], [9.937, 8.491, 5.783], [5.214, 8.133, 8.634], [2.143, 9.734, 5.708], [1.018, 5.433, 11.314], [4.99, 8.35, 11.789], [3.743, 8.228, 9.39], [9.559, 1.566, 11.435], [5.153, 6.782, 7.718], [8.458, 3.424, 7.858], [2.623, 3.657, 12.233], [2.932, 2.97, 8.773], [3.584, 0.079, 10.343], [5.375, 6.476, 6.121], [7.554, 8.814, 12.092], [8.534, 5.994, 7.618], [1.2, 9.572, 9.675], [9.028, 3.075, 6.36], [7.31, 3.324, 14.515], [9.803, 5.243, 9.6], [8.937, 9.77, 5.872], [10.098, 7.751, 10.747], [9.098, 7.178, 5.246], [3.725, 9.862, 5.267], [1.899, 6.135, 6.766], [8.692, 1.668, 10.062], [8.52, 4.809, 8.728], [6.425, 7.998, 11.295], [2.922, 4.879, 6.527], [5.168, 9.394, 5.89], [10.449, 7.977, 7.237], [7.744, 8.703, 13.754], [0.84, 8.941, 5.004], [6.465, 8.091, 9.654], [0.172, 2.724, 11.58], [10.156, 0.032, 11.604], [1.38, 3.773, 11.271], [6.382, 10.398, 5.458], [2.355, 1.893, 7.719], [10.223, 9.366, 10.38], [4.237, 2.401, 9.582], [7.732, 3.291, 12.986], [8.192, 1.866, 5.663], [4.792, 1.158, 10.524], [2.261, 3.598, 5.735], [1.404, 6.906, 9.084], [8.988, 4.465, 5.508], [0.304, 6.387, 10.174], [7.241, 4.978, 11.372], [3.696, 2.439, 23.098], [8.993, 0.692, 19.617], [2.408, 4.192, 23.468], [5.247, 0.821, 18.207], [1.031, 4.191, 21.998], [-0.091, 9.442, 21.702], [7.689, 5.934, 21.507], [7.683, 9.436, 21.507], [1.565, 1.889, 17.699], [3.693, 9.439, 23.099], [8.178, 10.194, 14.236], [5.162, 5.94, 21.7], [4.847, 7.689, 23.519], [4.031, 2.488, 17.857], [2.435, 9.44, 21.515], [5.193, 4.16, 18.218], [3.818, 4.224, 19.718], [-0.111, 4.313, 18.184], [6.453, 4.205, 19.858], [7.653, 7.688, 23.46], [6.487, 0.748, 19.877], [9.321, 6.206, 18.132], [1.03, 7.692, 22.0], [6.886, 7.705, 19.716], [2.402, 0.69, 23.47], [2.735, 9.499, 19.343], [1.304, 7.682, 19.825], [3.699, 5.939, 23.096], [8.946, 4.234, 19.653], [6.282, 4.191, 21.993], [3.911, 5.55, 17.508], [10.094, 7.692, 23.523], [4.849, 4.19, 23.52], [2.405, 7.692, 23.471], [-0.013, 4.426, 16.203], [1.395, 5.852, 17.989], [8.942, 9.439, 23.091], [2.439, 5.943, 21.514], [-0.089, 2.442, 21.702], [5.158, 9.442, 21.703], [1.222, 3.969, 19.757], [8.944, 2.44, 23.092], [2.954, 1.294, 16.2], [-0.034, 0.585, 18.181], [4.845, 0.691, 23.522], [2.616, 2.401, 19.44], [7.652, 0.692, 23.456], [10.092, 0.69, 23.52], [0.325, 7.687, 17.934], [9.406, 2.464, 17.928], [7.655, 4.193, 23.469], [6.763, 10.028, 17.617], [6.275, 0.691, 21.99], [7.685, 2.448, 21.508], [7.74, 9.561, 19.364], [-0.086, 5.942, 21.707], [10.096, 4.189, 23.522], [1.278, 0.695, 19.902], [1.028, 0.691, 21.998], [8.943, 5.938, 23.094], [9.337, 8.975, 18.385], [1.336, 9.498, 17.875], [6.278, 7.691, 21.99], [3.81, 7.766, 19.224], [2.826, 6.028, 19.381], [3.857, 0.722, 19.749], [3.835, 10.056, 17.528], [2.437, 2.437, 21.516], [7.707, 5.855, 19.33], [5.159, 2.442, 21.702], [7.964, 2.46, 19.411], [2.221, 10.566, 14.874], [8.495, 5.793, 15.414], [7.702, 1.221, 15.846], [6.665, 5.538, 17.636], [4.971, 1.209, 15.664], [2.77, 3.034, 15.305], [5.281, 7.791, 16.915], [4.415, 3.237, 13.734], [6.608, 2.48, 17.836], [0.634, 7.53, 15.968], [4.351, 9.868, 13.553], [2.128, 5.291, 15.687], [2.361, 8.566, 11.754], [3.874, 5.435, 14.189], [9.829, 0.33, 16.292], [0.166, 9.455, 14.643], [9.052, 7.78, 13.989], [3.578, 6.274, 11.779], [6.442, 8.188, 14.552]]}, "run_times": ["melt and quench of 2 cells with the learned potential PET-MAD, 64 runs (162 atoms): 1,986 to 5,332 s each on 4 vCPUs (AMD EPYC, Intel Xeon).", "r²SCAN relaxation, 128 runs (162 atoms): 138 to 1,000 s each on 16 vCPUs (AMD EPYC, Intel Xeon).", "HSE06 single point, 4 runs (162 atoms): 457 to 751 s each on 16 vCPUs (AMD EPYC)."]}